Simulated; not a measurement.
{"formula": "BaLaAu2", "space_group": "P2_1/m", "property": "relaxed structure and formation energy", "method": {"name": "r²SCAN", "program": "our DFT code", "known_error": "On alloys and other crystals with few anions or none in our tests, it missed measured formation enthalpies by 0.05 eV per atom and volumes by 1.5% on average. Its competing phases and elements may have used any of our builds. Put on one zero, their energies agreed within 0.13 meV per atom in nine of ten, but about one magnetic run in fifty ended in another state."}, "notes": ["A learned potential took the relaxation's first steps, and DFT finished it. No distortion of lower symmetry was looked for, except any that an order of spins or orbitals brings, so the crystal may be unstable against one.", "The values with spin–orbit coupling rest on a further run, with no atom moved. All the others leave it out. In our tests on six compounds, our DFT code and VASP differed by 0.01 eV per atom on average in the coupling's effect on the formation energy.", "The hull is built from a list of measured and predicted phases of these elements, in the same method. Most of those were relaxed by a learned potential and then loosely by DFT, which in a few left the potential's cell as it was.", "In our tests the cohesive energies of 22 transition metals missed by 0.4 eV per atom on average, and a compound carries its elements' errors in proportion.", "The states at the Fermi level are averaged over about 0.1 eV.", "A label such as Au1 counts that element's sites, in the structure's order.", "The formation energy is relative to bcc Ba, double hcp La and fcc Au."], "structure": {"cell": {"a": 6.154, "b": 4.973, "c": 7.911, "beta": 96}, "sites": [["Ba", "2e", 0.1434, 0.25, 0.192], ["La", "2e", 0.3557, 0.25, 0.6807], ["Au", "2e", 0.6254, 0.25, 0.0519], ["Au", "2e", 0.8304, 0.25, 0.5271]], "relaxed_in": "r²SCAN", "before_relaxation": {"source": "a calculated one from the Open Quantum Materials Database", "space_group": "P2_1/m", "cell": {"a": 6.194, "b": 4.967, "c": 7.802, "beta": 94.28}, "sites": [["Ba", "2e", 0.1418, 0.25, 0.1869], ["La", "2e", 0.3596, 0.25, 0.6792], ["Au", "2e", 0.6306, 0.25, 0.052], ["Au", "2e", 0.832, 0.25, 0.5274]]}}, "values": {"formation_energy_eV_per_atom": -0.802, "energy_above_hull_meV_per_atom": 43, "cohesive_energy_eV_per_atom": 4.0, "band_gap_eV": 0.0, "states_at_fermi_level_per_eV_per_atom": 0.89, "unenhanced_sommerfeld_coefficient_mJ_per_K2_per_mol_of_atoms": 2.09, "density_g_per_cm3": 9.24, "volume_Å3_per_atom": 30.1, "magnetic_order": "none", "formation_energy_with_spin_orbit_eV_per_atom": -0.814, "band_gap_with_spin_orbit_eV": 0.0, "states_at_fermi_level_with_spin_orbit_per_eV_per_atom": 0.8, "dimensions_of_bonding": 3, "is_polar": false, "nearest_neighbours_Å": {"Au–Au": 3.0, "La–Au": 3.13, "Ba–Au": 3.26}, "neighbours": {"Ba": "7 Au at 3.26 to 3.54 Å, 5 La (1 at 3.95, 2 at 4.01 and 2 at 4.16 Å) and 2 Ba at 4.17 Å", "La": "7 Au at 3.13 to 3.33 Å and 3 Ba (1 at 3.95 and 2 at 4.01 Å)", "Au1": "2 Au at 3.00 Å, 3 La (1 at 3.22 and 2 at 3.26 Å) and 4 Ba (1 at 3.26, 1 at 3.27 and 2 at 3.54 Å)", "Au2": "4 La (2 at 3.13, 1 at 3.28 and 1 at 3.33 Å), 2 Au at 3.30 Å and 3 Ba (2 at 3.33 and 1 at 3.44 Å)"}, "lowest_mixture_of_other_formulas": [{"formula": "BaAu", "space_group": "Pnma", "share_of_atoms": 0.5, "formation_energy_eV_per_atom": -0.789, "structure_is_from": "the Materials Project"}, {"formula": "LaAu", "space_group": "Cmcm", "share_of_atoms": 0.5, "formation_energy_eV_per_atom": -0.9, "structure_is_from": "the Materials Project"}], "energy_above_that_mixture_meV_per_atom": 43}, "notes_on_the_results": {"notes": ["Another structure of this formula, one from OQMD in space group Pmn2_1, lies 20 meV per atom below the crystal. That structure has a formation energy of −0.822 eV per atom and 30.3 Å³ per atom, and is listed with 8 atoms in its primitive cell. On its own mesh of k-points, that structure's gap is zero in r²SCAN.", "No lower state came from starting with parallel or opposed spins."]}, "run_times": {"relaxation_and_ground_state": ["The learned potential PET-MAD, first guess at the structure, which DFT may not use (8 atoms): 8 s on 4 vCPUs (Intel Xeon).", "Our DFT code, r²SCAN single point, 8 runs (8 atoms): from 12 s (144 k-points, light settings) to 46 s (144 k-points, spin-polarised, light settings) on 4 vCPUs (Intel Xeon), summing to 3.6 min.", "Our DFT code, r²SCAN single point, 5 runs: from 8 s (8 atoms, 360 k-points) to 26 s (16 atoms, 72 k-points, spin-polarised, light settings) on 16 vCPUs, summing to 87 s.", "Our DFT code, r²SCAN relaxation (8 atoms, 160 k-points, 6 steps): 12 s on 16 vCPUs (Intel Xeon).", "Our DFT code, r²SCAN single point with band energies (8 atoms, 196 k-points, bands at 274 k-points): 8 s on 16 vCPUs (AMD EPYC).", "Our DFT code, r²SCAN single point with density of states (8 atoms, 72 k-points, 576-point k-mesh for the density of states): 8 s on 16 vCPUs (Intel Xeon).", "Our DFT code, r²SCAN+SOC single point with density of states (8 atoms, 72 k-points, 576-point k-mesh for the density of states): 38 s on 16 vCPUs (Intel Xeon).", "Together these used 56 vCPU-minutes."]}}